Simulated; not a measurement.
{"formula": "Sr2InNbO6", "space_group": "P2_1/c", "property": "point defect", "of": {"defect": "Ti on Nb's site"}, "method": {"name": "r²SCAN supercell at one k-point, searched from several starting structures in PBEsol, relaxed in VASP, given its energies by single points in our DFT code, corrected for its size, and set against HSE06's band edges", "program": "VASP 6.6.1 for the supercells' structures, with our DFT code for their energies, our DFT code for the band edges and the permittivity, and pydefect 0.10.1 for the correction", "known_error": "Twenty-four acceptors' levels were 0.26 eV from measured ones on average, and mostly too deep, and localised holes were up to 0.8 eV too deep; formation energies were 0.5 eV off for Schottky and Frenkel pairs, nearly all in halides, and a like calculation of neutral oxygen vacancies was 0.8 eV off. All those tests but the oxygen vacancies' had VASP's energies for the supercells, and not our DFT code's. The cells weren't relaxed again in our DFT code, which would usually change the energies only slightly. A capture's relaxation and emission peak are more sensitive to that."}, "notes": ["Charges from +3 to −1 were calculated, in a supercell of 80 atoms whose images lie 11.5 Å apart. There, at one mean-value k-point, away from Γ, VASP relaxed 18 defect structures with PBEsol, and then, with r²SCAN, the best at each charge that the defect held. A relaxation stops, often at its first step in the second functional, once it is predicted to gain under 4 meV more in the first or 8 meV in the second, and that gain is counted. One that runs out of steps may have up to 50 meV left. The size correction (after Kumagai and Oba) uses a static permittivity of 23 to 26 by axis.", "Where Ti has a partly filled d or f shell, its levels are less sure, since r²SCAN misplaces such a shell.", "The remaining notes are on the crystal's structure and ground state.", "In a wide-gap oxide of Ti, V, Nb, Ta, Mo or W, the gap in r²SCAN is typically 0 to 15% below the measured edge of absorption, by our tests."], "caution": "Some of these results are doubtful; see the notes after them.", "structure": {"cell": {"a": 5.734, "b": 5.769, "c": 9.947, "beta": 125.29}, "sites": [["Sr", "4e", 0.2435, 0.0303, 0.7496], ["In", "2a", 0, 0, 0], ["Nb", "2d", 0.5, 0, 0.5], ["O", "4e", 0.1909, 0.206, 0.4646], ["O", "4e", 0.2579, 0.7257, 0.4623], ["O", "4e", 0.33, 0.0162, 0.2605]], "relaxed_in": "r²SCAN", "starting_structure": "a measured one from the Crystallography Open Database"}, "values": {"host_band_gap_eV": 5.28, "stable_charges": [1, 0, -1], "further_charges_may_be_stable": true, "transition_levels": [{"charges": "+1/0", "above_valence_band_eV": null, "below_conduction_band_eV": null}, {"charges": "0/-1", "above_valence_band_eV": 1.16, "below_conduction_band_eV": 4.11, "kind": "hole localised at the defect"}], "formation_energy_with_fermi_level_at_valence_band_top_eV": {"+1": null, "0": 1.49, "-1": 2.65}, "formation_energy_with_fermi_level_in_mid_gap_eV": 0.02, "growth_for_these_energies": {"favours_the_defect": "most", "chemical_potentials_from_elements_at_0_K_eV": {"Ti": -8.89, "Nb": -9.12}, "in_equilibrium_with": ["O₂ gas at 1000 K and 1 bar", "solid SrIn₂O₄ from the Materials Project", "solid Sr₃Ti₂O₇ from the Materials Project"]}, "unpaired_electrons": {"+1": null, "0": 1, "-1": 0}, "capture_of_a_carrier": {"charge_before": 0, "captures": "electron", "zero_phonon_line_eV": 4.11, "relaxation_energy_eV": 1.08, "mean_phonon_energy_meV": 54, "huang_rhys_factor": 19.9, "classical_barrier_to_nonradiative_capture_eV": 2.13, "emission_peak_if_radiative_eV": 3.03, "emission_width_at_300_K_eV": 0.64}}, "ground_state": {"method": "r²SCAN", "program": "our DFT code", "energy_above_hull_meV_per_atom": 0, "magnetic_order": "none"}, "notes_on_the_results": {"notes": ["Aligned by the mean electrostatic potential, HSE06's valence-band top lies 0.75 eV below r²SCAN's, and its conduction-band bottom 0.35 eV above r²SCAN's, whose gap is 4.18 eV with the supercell's settings. Unless it is said below, a deep level stays put while those edges move, so its depth changes by that edge's shift.", "The formation energies and levels are from single points in our DFT code with r²SCAN, at the same k-point, on the structures that VASP relaxed: the perfect cell's and the defect's at charges of +3, +2, +1, 0 and −1, and also as the trapped hole distorts it. The elements' energies are our DFT code's too, as the chemical potentials are. The structures, the spins, the orbitals that decide which states count and the relaxation that follows a capture are VASP's. So are r²SCAN's own gap and band edges above, and the energy by which the perfect crystal traps a carrier, which therefore compares only roughly with the energies here.", "At the level (0/−1) the hole is localised on a pair of O that were 2.80 Å apart. Its energy is taken from the orbital that it empties, in the distorted cell with that orbital filled, since r²SCAN would spread it out, and moves with the valence-band top from r²SCAN to HSE06.", "At a charge of −1, it has 6 O at 1.98 Å, where Nb had 6 O at 1.99 Å. At a charge of +1, it has 6 O at 1.84 to 2.11 Å, where Nb had 6 O at 1.99 Å, and lies 0.3 Å off the site, and one O atom has moved 0.8 Å off its site, and two O have formed a bond of 1.53 Å. At a charge of +2, with one unpaired electron and 62% of the atoms' spin on two O, it has 6 O at 1.81 to 2.13 Å, where Nb had 6 O at 1.99 Å, and lies 0.3 Å off the site, and one O atom has moved 1.0 Å off its site, and two O have formed a bond of 1.45 Å. At a charge of 0 the defect has the localised hole. It is shared by two O, which close from 2.80 to 2.52 Å and hold 51% and 31% of its orbital.", "At a charge of 0 the defect can capture an electron from the conduction-band bottom, which frees 4.11 eV. The atoms then move, by 2.5 amu^½ Å in mass-weighted distance, and give 1.08 eV to phonons, so the emission peaks at 3.03 eV. Of that relaxation, 0.36 eV is the correction for the cell's size, mostly for the ions' polarisation beyond it. The motion and its forces are only those within the cell. By the forces that set off that motion, the phonons' mean energy is 54 meV, and so the Huang–Rhys factor is 20. That makes the band 0.57 eV wide at half its height in the cold, and 0.64 eV at 300 K. The two states' parabolas cross 2.1 eV up, which is the classical barrier to capture without light. Any error in HSE06's gap passes into these energies. Stiff modes rule the phonons' mean energy, so the Huang–Rhys factor is a lower bound. This isn't the light of a transition within Ti's own d or f shells, which wasn't calculated. The electron is taken from its band's edge, though by this method it first traps itself in this crystal, by 0.60 eV, which would lower the zero-phonon line by as much. In our tests in GaN, this method's emission peaks were 0.15 to 0.9 eV too low.", "At a charge of +2 the last hole lies on the host, is repelled by the defect, and is bound by less than the valence-band top moves from r²SCAN to HSE06, so that charge isn't counted. By this method a hole also traps itself in the perfect crystal, by 0.59 eV, so no more than the rest of its depth binds it to the defect. Whether a charge more positive than +1 is stable isn't known, since that turns on an energy that this method can't give.", "O₂ is taken as no richer than at 1000 K and 1 bar, and all else is at 0 K. With the Fermi level less than 2.62 eV below the conduction-band bottom its energy is below zero, so it would form until it had pushed the Fermi level back.", "The charge 0 is stable by only 0.07 eV, which is within this method's error, so it may not be stable at all. This Ti has no valence electron left to give once the defect's charge is −1, so at +1 the further holes are on the host's atoms. Only the nearest neighbours are listed, so longer bonds may be left out. In such a compound of Nb, HSE06's gap may be too wide as well as too narrow, and the levels' depths err with it. The edges' error also passes into the formation energies of charged states, and of those with a shallow or localised carrier.", "With two or more holes, this defect may have a lower structure than the search found, since two O atoms can then bond, and not every pair was tried. So the values that this is likeliest to change aren't given, and the others are for the structures that were found.", "The remaining notes are on the crystal's structure and ground state.", "Learned potentials relaxed some other structures of this formula and put them higher, and DFT didn't calculate them, so one may still be lower."]}, "run_times": {"this_property": ["Our DFT code, r²SCAN single point, 8 runs: from 15 s (20 atoms, 36 k-points) to 58 s (80 atoms, 1 k-point, spin-polarised) on 4 vCPUs, summing to 4.9 min.", "Our DFT code, HSE06 single point with band energies (20 atoms, 24 k-points, bands at 5 k-points): 77 s on 16 vCPUs (AMD EPYC).", "Our DFT code, r²SCAN single point with band energies, 2 runs (20 atoms, 64 k-points): 15 s (bands at 4 k-points) and 22 s (bands at 14 k-points) on 4 vCPUs.", "Our DFT code, r²SCAN DFPT Γ-point phonons, permittivity and Born charges with their ground state (20 atoms, 36 k-points, further k-points of its own for the field's response): 1.8 min on 16 vCPUs (Intel Xeon).", "pydefect, finite-size charge corrections, 27 runs: 2 to 4 s each on 4 vCPUs, summing to 78 s.", "Its runs, timed or not, include those on the perfect crystal, and any on an element, but not those behind its hull of competing phases."]}}